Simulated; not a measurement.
{"reaction": "[LaF₄(H₂O)₃]⁻ ⇌ [LaF₄(OH)(H₂O)₂]²⁻ + H⁺", "what": "Loss of a proton from La(III) with 4 × fluoride, at a net charge of −1", "ligand": {"name": "fluoride", "as_a_neutral_molecule": "HF", "SMILES_without_its_movable_protons,_and_with_its_donors_numbered": "[F-:1]"}, "about": "An equilibrium in water at 25 °C and infinite dilution, of the sort that decides what wet etches, cleans and polishes dissolve and keep in solution. A complex here has one central atom, and is given in its lowest form found, with whatever number of bound waters that has. Ions and ligands are crossed to fill series, so many of these species would really precipitate, polymerise or react further, or form too slowly to be seen, and none of that is considered.", "series": ["Loss of a proton from M(III) with 4 × fluoride, at a net charge of −1", "Loss of a proton from La(III) with 4 × L, at a net charge of −1", "Loss of a proton from La(III) with n × fluoride, at a net charge of +3 − n", "Loss of a proton from La(III) with 4 × fluoride, at a net charge of q"], "method": {"solvent": "There are two models of the water, both inside a continuum. The fuller one gives each solute 12 explicit outer waters, beyond any that are bound to its centre. The other has no outer waters. The continuum has no hydrogen bonds, and hydrates small or highly charged ions too weakly, so without outer waters a reaction that neutralises charge is often too favourable by many powers of ten.", "structures": "The learned potential OrbMol-v2, with a cheap continuum and corrections from DFT, searched the number of bound waters, the donors, the protons' places, the shape and the conformation. The lowest forms were then relaxed in B3LYP-D4 by PySCF, in C-PCM water with SMD's radii, with def2-SVP on H to F, def2-TZVP on heavier atoms (less the main groups' f functions), and diffuse functions on N, chalcogens and halogens. They were ranked by their free energy in ωB97M-V, the main method, less 8 kJ/mol for each bound water, which is our estimate of its gain from outer waters. The lowest was given outer waters, as were any close second and any likely form with one or two more bound waters, which may last only among outer ones. The lowest of those was then taken, by that method and the potential's vibrations, or by DFT's own where those were in doubt. It's used in every method. The model with no outer waters uses the form from which that cluster was begun, which needn't be its own lowest. Except under its clusters, a species is described below as it is with no outer waters.", "outer_waters": "The learned potential searched about 250 arrangements of the outer waters on that form, and B3LYP-D4 relaxed the whole of the likeliest cluster in which the solute keeps its protons and ligands. Its vibrations are from one-sided differences of DFT's forces, less the potential's estimate of their anharmonic error. A solute X has the chemical potential of X(H₂O)₁₂, less that of (H₂O)₁₂ at a twelfth of the liquid's concentration. One minimum so stands for the liquid's many arrangements. Bound waters may come off as it relaxes, which leaves more than 12 outer ones, and those further ones are subtracted at water's own chemical potential. The solute's conformation isn't searched again among the waters, so it may keep an inner hydrogen bond that they would really open. A free ligand, or an ion with only water's ligands, usually has the mean of two or three independent searches. Any CCSD(T) value with outer waters is ωB97M-V's, plus what CCSD(T) changes in the reaction without them, in which each proton is for this counted as H₃O⁺ less H₂O. There is none if a species has another form among the waters.", "free_energies": "All methods share the terms for nuclear motion: a rigid rotor with B3LYP-D4's unscaled harmonic vibrations, from differences of its forces, with Grimme's free-rotor entropy for modes under about 100 cm⁻¹. Small imaginary wavenumbers, which waters' nearly free turns often give, count as real. The terms include the spin's multiplicity and the symmetry number, which for a complex and its clusters is that of its donors on the nearest ideal polyhedron, halved if it's chiral and its ligand isn't. A linear complex has the whole molecule's, if that is larger. Other forms, conformers and orbital degeneracy aren't counted. Solutes are at 1 mol/L, and water is the pure liquid.", "stand_ins": "So it searched again, with a closed-shell element standing in for the centre, for the forms and outer waters of [LaF₄(H₂O)₃]⁻, and for the forms and outer waters of [LaF₄(OH)]²⁻. DFT relaxed both results with the real element, and the second was taken if it was clearly lower or a new form.", "energies": "Final energies are single points by PySCF, in the def2-TZVPD basis with density fitting, in SMD's continuum of water at 25 °C, with SMD18's radii for Br and I and at least 2 Å for each metal. Elements past Kr have def2's scalar-relativistic core potentials, and there is no other relativity, no spin–orbit coupling and no counterpoise correction. The second continuum is C-PCM, with 1.2 times the van der Waals radii (1.32 Å for H, and at least 2.4 Å for metals) and no surface tensions. The values in a vacuum are on the same structures. There most ions with two or more negative charges don't bind their last electrons, which only the basis holds in. ωB97M-V was repeated in def2-QZVPPD, as a check of the basis. Psi4 repeated ωB97M-V as a second code, with PCMSolver's IEF-PCM on the same spheres, in the median of five tilings. It began from PySCF's orbitals in a small basis, and took from PySCF SMD's surface tensions and any core potentials' integrals.", "water": "With outer waters, a water molecule's chemical potential is the step from (H₂O)₁₂ to (H₂O)₁₃, by the means of about 16 searches of each. Without them, it's that of one molecule in the continuum, at 55.34 mol/L.", "protons": "With outer waters, the proton's chemical potential is calculated, as the step from (H₂O)₁₂ to H⁺(H₂O)₁₂. Without them it isn't calculated: its hydration free energy is −1112.5 kJ/mol, which Tissandier and colleagues derived from measurements (as given by Kelly, Cramer and Truhlar, J. Phys. Chem. B 111, 408).", "properties": "Charges, spins and Wiberg's bond orders are of ωB97M-V's orbitals in SMD, in intrinsic atomic orbitals that are built on the free atoms' Hartree–Fock orbitals. The frontier levels are that calculation's too, where the lowest empty one is often a diffuse state, and the dipole is about the centre of mass.", "tests": "Of 464 species that were searched again with twice the starts, 13 came out over 14 kJ/mol lower with outer waters, which is 2.5 powers of ten in a constant, and 13 as much higher. The largest fall was 25 kJ/mol. Of 925 searches of outer waters on ions that had several, 1 ended over 25 kJ/mol above their middle one, or the lower of two. Such a stray is left out, but wouldn't be noticed in a complex with a ligand, which nearly always has only one. In 189 reactions with no outer waters, ωB97M-V/def2-QZVPPD was 2.9 kJ/mol from the main method on average (4.2% of their free energies' mean size). In 189 reactions with no outer waters, ωB97M-V by Psi4 was 0.9 kJ/mol from the main method on average (1.3% of their free energies' mean size).", "runs": "The runs below include those on rival forms, whose warnings needn't apply to the forms that are used."}, "results": [{"model": "with 12 outer waters", "equation": "[LaF₄(H₂O)₃]⁻ ⇌ [LaF₄(OH)(H₂O)₂]²⁻ + H⁺", "known_error": "Against 183 pKa values of complexes and oxoacids that were measured, or follow from measured constants, ωB97M-V's values with 12 outer waters were 1.6 powers of ten off on average (26% of their mean size), with a mean error of −0.3. The other methods' average misses were: PBE0-D3(BJ) 2.2, r²SCAN-D4 2.6, CCSD(T) 2.1 (on 81). Between like-charged cases that differ only in the ion or the ligand, the 1548 changes were off by 55% of their measured mean size, and 90% of the 1221 of a power of ten or more had the right sign. Within one oxidation state, the 563 changes were off by 80% of their measured mean size, and 85% of the 362 of a power of ten or more had the right sign. The check of ωB97M-V, whose marks were 2 powers of ten, 50% and 85%, was missed. For the 29 with this case's charges, the mean error was +0.0, with a standard deviation of 1.6. Too few have this ion or this ligand to give an error for those.", "scatter": "Independent searches of one solute's outer waters scatter by about 6 kJ/mol, which here is a standard deviation of about 1.4 in the value.", "pKa": {"ωB97M-V": 15.7, "PBE0-D3(BJ)": 14.4, "r²SCAN-D4": 14.2}, "agreement": "The 3 methods agree in sign, and span 1.5, or 10% of ωB97M-V's value. They share the structures and the model of the water, whose errors aren't in that spread."}, {"model": "with no outer waters", "equation": "[LaF₄(H₂O)₃]⁻ ⇌ [LaF₄(OH)]²⁻ + 2 H₂O + H⁺", "known_error": "Against 184 pKa values of complexes and oxoacids that were measured, or follow from measured constants, ωB97M-V's values with no outer waters were 3.7 powers of ten off on average (61% of their mean size), with a mean error of −1.6. The other methods' average misses were: PBE0-D3(BJ) 3.7, r²SCAN-D4 3.6, LC-ωPBE-D3(BJ) 3.8, CCSD(T) 4.3 (on 98). Between like-charged cases that differ only in the ion or the ligand, the 1583 changes were off by 91% of their measured mean size, and 87% of the 1256 of a power of ten or more had the right sign. Within one oxidation state, the 564 changes were off by 118% of their measured mean size, and 85% of the 363 of a power of ten or more had the right sign. The check of ωB97M-V, whose marks were 2 powers of ten, 50% and 85%, was missed. For the 29 with this case's charges, the mean error was +2.8, with a standard deviation of 2.9. Too few have this ion or this ligand to give an error for those.", "pKa": {"ωB97M-V": 13.7, "PBE0-D3(BJ)": 16.1, "r²SCAN-D4": 16.9, "LC-ωPBE-D3(BJ)": 15.0}, "agreement": "The 4 methods agree in sign, and span 3.2, or 23% of ωB97M-V's value. They share the structures and the model of the water, whose errors aren't in that spread.", "in_another_continuum": {"ωB97M-V in C-PCM": 15.0}, "repeats": {"ωB97M-V": 13.69, "ωB97M-V/def2-QZVPPD": 14.3, "ωB97M-V by Psi4": 13.56}}], "free_energy's_parts_kJ_per_mol": {"ωB97M-V energy in a vacuum": 1891.0, "ωB97M-V SMD solvation": -590.3, "the protons' cited hydration": -1112.5, "B3LYP-D4 nuclear motion, with spin and symmetry": -110.0, "total with no outer waters": 78.1, "ωB97M-V change to the model with outer waters": 11.7, "total with 12 outer waters": 89.9}, "species": [{"species": "[LaF₄(H₂O)₃]⁻", "spin": "singlet", "coordination_number": 7, "shape": "distorted pentagonal bipyramidal", "opposite_each_other": ["F and H₂O"], "bonds_to_the_centre": [{"donor": "F", "B3LYP-D4_lengths_Å": [2.314, 2.357, 2.364, 2.376], "ωB97M-V_bond_orders": [0.5, 0.45, 0.44, 0.41]}, {"donor": "H₂O", "B3LYP-D4_lengths_Å": [2.813, 2.882, 2.916], "ωB97M-V_bond_orders": [0.17, 0.16, 0.14]}], "ωB97M-V_charges_e": {"La": 1.72, "F, on average": -0.71, "H₂O, on average": 0.04}, "most_positive_proton": {"on": "O", "ωB97M-V_charge_e": 0.416, "B3LYP-D4_bond_length_Å": 0.97}, "ωB97M-V_levels_eV": {"highest filled": -11.437, "lowest empty": 0.513}, "ωB97M-V_dipole_D": 4.35, "ωB97M-V_SMD_solvation_energy_kJ_per_mol": -324.0, "B3LYP-D4_zero_point_energy_kJ_per_mol": 199.1, "symmetry_number": 2, "searched": {"relaxations by the learned potential": 704, "constitutions ranked by DFT": 38, "forms that DFT began to relax": 24}, "other_forms": [{"form": "[LaF₄(H₂O)₂]⁻", "spin": "singlet", "shape": "octahedral", "donors": {"F": 4, "H₂O": 2}, "free_energy_above_it_with_no_outer_waters_kJ_per_mol": {"ωB97M-V": -5.4, "PBE0-D3(BJ)": -8.6, "r²SCAN-D4": -2.3, "LC-ωPBE-D3(BJ)": -10.5}}, {"form": "[LaF₄(H₂O)]⁻", "spin": "singlet", "shape": "trigonal bipyramidal", "donors": {"F": 4, "H₂O": 1}, "free_energy_above_it_with_no_outer_waters_kJ_per_mol": {"ωB97M-V": -12.9, "PBE0-D3(BJ)": -18.2, "r²SCAN-D4": -7.1, "LC-ωPBE-D3(BJ)": -21.6}}], "B3LYP-D4_harmonic_wavenumbers_cm⁻¹": "32 40 46 49 54 55 66 73 74 86 108 172 192 204 264 266 279 324 325 335 341 360 361 371 650 705 750 1564 1575 1576 3460 3509 3566 3816 3817 3818", "B3LYP-D4_atoms_Å": "La 0.000 0.000 0.000; F -0.363 1.809 -1.396; F 0.305 -1.891 -1.374; F 2.321 0.086 0.441; F -1.056 -0.942 1.909; O 1.061 1.873 1.916; O -2.226 -1.104 -1.317; O -2.311 1.255 1.259; H -2.034 2.014 1.794; H -1.508 -1.666 -1.680; H 0.907 1.594 2.832; H -2.078 0.462 1.797; H -2.546 -0.581 -2.068; H 1.840 1.352 1.616", "forms_compared_with_outer_waters": {"about": "Each is from its own search, and as DFT left it. Their free energies are by ωB97M-V and the learned potential's vibrations, and are unsure by about 10 kJ/mol. ", "forms": [{"form": "[LaF₄(H₂O)₃]⁻", "spin": "singlet", "shape": "capped octahedral", "donors": {"F": 4, "H₂O": 3}, "free_energy_kJ_per_mol": 0}, {"form": "[LaF₄(H₂O)₃]⁻", "spin": "singlet", "shape": "pentagonal bipyramidal", "donors": {"F": 4, "H₂O": 3}, "free_energy_kJ_per_mol": 16}, {"form": "[LaF₄(H₂O)]⁻", "spin": "singlet", "shape": "trigonal bipyramidal", "donors": {"F": 4, "H₂O": 1}, "free_energy_kJ_per_mol": 36}]}, "its_clusters_with_outer_waters": [{"hydrogen_bonds_given_to_the_outer_waters": 6, "hydrogen_bonds_taken_from_them": 13, "ωB97M-V_charge_on_them_e": -0.38, "B3LYP-D4_bonds_to_the_centre_Å": {"F": [2.401, 2.433, 2.436, 2.461], "H₂O": [2.658, 2.666, 2.732]}, "ωB97M-V_chemical_potential_less_that_with_no_outer_waters_kJ_per_mol": -79.1}], "the_first_cluster's_B3LYP-D4_atoms_Å": "La 0.000 0.000 0.000; F 0.163 0.162 -2.425; F -2.175 0.987 0.238; F 1.397 -2.027 -0.015; F 1.740 0.777 1.513; O -2.581 0.592 -2.440; O -1.030 -1.237 2.126; O 0.286 2.562 -0.647; O -1.746 -1.848 -1.002; O 3.700 -0.643 0.276; H -1.625 0.524 -2.649; H -2.587 0.832 -1.484; H -1.862 -1.725 1.903; H -0.356 -1.922 2.364; H 0.569 3.031 0.172; H 1.002 2.661 -1.307; H -2.199 -1.358 -1.713; H -1.160 -2.524 -1.436; H 3.185 0.017 0.789; H 3.009 -1.316 0.085; O 3.728 -1.702 -3.898; H 3.931 -0.954 -3.275; H 4.119 -2.486 -3.483; O -3.770 2.563 -3.955; H -4.440 2.113 -4.491; H -3.354 1.844 -3.420; O 1.194 -2.766 2.586; H 1.529 -1.995 3.099; H 1.402 -2.558 1.646; O -0.955 0.450 4.236; H -1.533 0.176 4.964; H -1.090 -0.222 3.520; O 4.203 0.398 -2.230; H 4.024 0.065 -1.316; H 3.462 1.014 -2.430; O 0.954 -1.869 -3.979; H 1.940 -1.825 -3.962; H 0.661 -1.091 -3.450; O -1.758 2.482 2.448; H -1.565 1.816 3.143; H -1.966 1.950 1.642; O 1.812 -0.359 3.914; H 0.927 -0.110 4.247; H 1.854 0.100 3.040; O 0.856 3.293 1.960; H -0.083 3.081 2.181; H 1.287 2.410 1.930; O 0.201 -3.510 -1.893; H 0.486 -3.033 -2.711; H 0.735 -3.081 -1.183; O 1.996 2.009 -2.793; H 1.957 2.453 -3.653; H 1.294 1.309 -2.814; O -3.203 -2.586 1.176; H -4.031 -2.083 1.213; H -2.811 -2.377 0.293"}, {"species": "[LaF₄(OH)]²⁻", "spin": "singlet", "coordination_number": 5, "shape": "trigonal bipyramidal", "opposite_each_other": ["F and F"], "bonds_to_the_centre": [{"donor": "F", "B3LYP-D4_lengths_Å": [2.343, 2.349, 2.377, 2.379], "ωB97M-V_bond_orders": [0.47, 0.47, 0.44, 0.44]}, {"donor": "OH", "B3LYP-D4_lengths_Å": [2.416], "ωB97M-V_bond_orders": [0.53]}], "ωB97M-V_charges_e": {"La": 1.68, "F, on average": -0.74, "OH": -0.71}, "most_positive_proton": {"on": "O", "ωB97M-V_charge_e": 0.355, "B3LYP-D4_bond_length_Å": 0.968}, "ωB97M-V_levels_eV": {"highest filled": -9.801, "lowest empty": 0.695}, "ωB97M-V_dipole_D": 1.79, "ωB97M-V_SMD_solvation_energy_kJ_per_mol": -852.7, "B3LYP-D4_zero_point_energy_kJ_per_mol": 37.8, "symmetry_number": 2, "searched": {"relaxations by the learned potential": 352, "constitutions ranked by DFT": 19, "forms that DFT began to relax": 18}, "B3LYP-D4_harmonic_wavenumbers_cm⁻¹": "34 54 62 73 79 90 103 138 250 301 306 325 336 363 3815", "B3LYP-D4_atoms_Å": "La 0.000 0.000 0.000; F 1.085 1.822 1.077; F -1.676 1.470 -0.739; F -0.227 -1.203 1.997; F -0.983 -1.751 -1.273; O 2.027 -0.278 -1.286; H 2.111 -1.002 -1.921", "forms_compared_with_outer_waters": {"about": "Each is from its own search, and as DFT left it. Their free energies are by ωB97M-V and B3LYP-D4's vibrations, since the learned potential's were in doubt here.", "forms": [{"form": "[LaF₄(OH)(H₂O)₂]²⁻", "spin": "singlet", "shape": "capped trigonal prismatic", "donors": {"F": 4, "OH": 1, "H₂O": 2}, "free_energy_kJ_per_mol": 0}, {"form": "[LaF₄(OH)(H₂O)]²⁻", "spin": "singlet", "shape": "octahedral", "donors": {"F": 4, "OH": 1, "H₂O": 1}, "free_energy_kJ_per_mol": 12}]}, "its_clusters_with_outer_waters": [{"its_form_in_this_cluster": {"form": "[LaF₄(OH)(H₂O)₂]²⁻", "spin": "singlet", "shape": "capped trigonal prismatic", "donors": {"F": 4, "OH": 1, "H₂O": 2}}, "hydrogen_bonds_given_to_the_outer_waters": 5, "hydrogen_bonds_taken_from_them": 11, "ωB97M-V_charge_on_them_e": -0.64, "B3LYP-D4_bonds_to_the_centre_Å": {"F": [2.388, 2.401, 2.426, 2.472], "OH": [2.515], "H₂O": [2.722, 2.775]}, "ωB97M-V_chemical_potential_less_that_with_no_outer_waters_kJ_per_mol": -92.5}], "the_first_cluster's_B3LYP-D4_atoms_Å": "La 0.000 0.000 0.000; F -0.305 1.183 2.095; F -1.759 1.477 -0.699; F -0.142 -1.887 -1.591; F -1.760 -1.276 0.990; O 2.273 0.993 0.418; O 1.033 0.792 -2.451; O 1.363 -1.965 1.302; H 2.399 1.288 1.335; H 1.639 1.545 -2.238; H 1.617 0.040 -2.677; H 1.032 -2.812 0.927; H 2.260 -1.850 0.919; O -2.316 1.086 3.785; H -1.554 1.109 3.150; H -1.963 0.654 4.576; O 1.920 1.846 3.314; H 1.952 2.813 3.363; H 1.044 1.641 2.894; O -2.136 -3.795 1.366; H -2.022 -3.971 2.312; H -2.021 -2.805 1.268; O 2.630 2.752 -1.428; H 2.564 2.111 -0.634; H 3.555 2.721 -1.714; O 2.366 -1.779 -2.498; H 1.445 -1.920 -2.172; H 2.885 -1.575 -1.681; O 3.591 -1.134 -0.120; H 3.163 -0.227 0.112; H 4.537 -1.062 0.072; O -0.929 -3.546 -3.585; H -0.431 -4.338 -3.287; H -0.701 -2.875 -2.904; O 3.018 -4.345 -3.208; H 2.835 -3.404 -2.955; H 3.778 -4.607 -2.667; O -1.524 1.513 -3.368; H -1.766 1.551 -2.414; H -0.585 1.243 -3.311; O 0.179 -4.079 -0.117; H 0.013 -3.301 -0.704; H -0.646 -4.145 0.422; O -3.705 2.406 0.807; H -4.351 2.786 0.195; H -2.980 2.062 0.225; O 0.662 -5.609 -2.414; H 1.527 -5.222 -2.685; H 0.483 -5.205 -1.536"}], "run_times": ["a search by a learned potential (OrbMol-v2, with a cheap continuum), with single points by B3LYP-D4 in C-PCM water in PySCF, 2 runs (3 to 17 atoms): 18 to 252 s each on 8 vCPUs (AMD EPYC).", "relaxation of the likeliest forms by B3LYP-D4 in C-PCM water, in PySCF, 6 runs (17 to 20 atoms): 271 to 738 s each on 8 vCPUs (AMD EPYC).", "a search by a learned potential (OrbMol-v2, with a cheap continuum), with single points and forces by B3LYP-D4 in C-PCM water in PySCF, 2 runs (19 to 20 atoms): 377 to 513 s each on 8 vCPUs (AMD EPYC).", "a search by a learned potential (OrbMol-v2, with a cheap continuum and a closed-shell stand-in for the centre), with single points by B3LYP-D4 in C-PCM water in PySCF (17 atoms): 252 s on 8 vCPUs (AMD EPYC).", "a search by a learned potential (OrbMol-v2, with a cheap continuum and a closed-shell stand-in for the centre), with single points and forces by B3LYP-D4 in C-PCM water in PySCF, 2 runs (19 to 20 atoms): 503 to 508 s each on 8 vCPUs (AMD EPYC, Intel Xeon).", "relaxation of the likeliest forms by B3LYP-D4 in C-PCM water, in PySCF (3 atoms): 17 s on 4 vCPUs (AMD EPYC).", "vibrations by B3LYP-D4 in C-PCM water, in PySCF, 4 runs (3 to 11 atoms): 5 to 215 s each on 4 vCPUs (AMD EPYC).", "def2-TZVPD single points in PySCF, in four functionals in SMD water, and in ωB97M-V also in C-PCM and a vacuum, 11 runs (3 to 17 atoms): 11 to 382 s each on 4 vCPUs (AMD EPYC).", "vibrations by B3LYP-D4 in C-PCM water, in PySCF (14 atoms): 171 s on 16 vCPUs (AMD EPYC).", "a search for forms with more bound waters by a learned potential (OrbMol-v2, with a cheap continuum), with single points by B3LYP-D4 in C-PCM water in PySCF, 2 runs (13 to 20 atoms): 56 to 139 s each on 8 vCPUs (AMD EPYC).", "a search of outer waters by a learned potential (OrbMol-v2, with a cheap continuum), 5 runs (43 to 56 atoms): 439 to 1,188 s each on 32 vCPUs (AMD EPYC, Intel Xeon).", "relaxation with outer waters by B3LYP-D4 in C-PCM water, in PySCF, 10 runs (43 to 56 atoms): 746 to 1,453 s each on 16 vCPUs (AMD EPYC, Intel Xeon).", "a search of outer waters by a learned potential (OrbMol-v2, with a cheap continuum), with a closed-shell stand-in for the centre, 5 runs (43 to 56 atoms): 520 to 1,548 s each on 32 vCPUs (AMD EPYC, Intel Xeon).", "def2-TZVPD single points in PySCF, in three functionals in SMD water, 4 runs (43 to 50 atoms): 510 to 1,140 s each on 16 vCPUs (AMD EPYC, Intel Xeon).", "def2-TZVPD single points in PySCF, in three functionals in SMD water (56 atoms): 661 s on 32 vCPUs (AMD EPYC).", "vibrations with outer waters by B3LYP-D4 in C-PCM water, in PySCF, 6 runs (43 to 56 atoms): 1,315 to 3,066 s each on 32 vCPUs (AMD EPYC, Intel Xeon).", "ωB97M-V/def2-QZVPPD single point in SMD water, in PySCF, 3 runs (3 to 14 atoms): 8 to 197 s each on 4 vCPUs (AMD EPYC)."]}